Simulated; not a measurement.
{"film": "amorphous InGaZnO₄", "defect": "one added H", "method": "Plane-wave PAW DFT in VASP 6.6.1, with the potentials In_d, Ga_d_GW, Zn, O and H, at 450 eV, in a periodic amorphous cell of about 72 metal atoms, made self-consistent at the one k-point (¼, ¼, ¼). Each run begins with a rough one in PBEsol, which in a charged cell gives a BRMIX warning, as it starts from neutral atoms. Every run is a single point at a structure that r²SCAN relaxed in our DFT code, in a cell that a learned potential had quenched. A defect's structure is a minimum from a search about one site. It needn't be the lowest there, nor its charge the stable one. The cell has one defect for about 100 O, and a uniform background cancels any charge. Its O are matched to the perfect film's by the least movement, which also names any vacant site, and a distance from the defect is from the nearest of that site and its H. r²SCAN and LAK are meta-GGAs, and HSE06 is a screened hybrid. A quadrupole coupling, as NMR sees it, is C_Q = eQV_zz/h, where V_zz is the largest principal value in size of the electric field gradient at the nucleus, with the atoms at rest and no spin. η is that tensor's asymmetry, from 0 to 1, and near 1 the sign of C_Q means little. Q is 2.85783 for ²H, −25.58 for ¹⁷O, 772 for ¹¹⁵In, 107 for ⁷¹Ga and 122 for ⁶⁷Zn, in mb (Pyykkö, Mol. Phys. 116, 1328, 2018), the last good to 8%. The cores are frozen, so their polarisation is left out. The atoms described are any H, any hydroxyl's O, the nearest metal to any H on metal and, where electrons are trapped, the nearby metal or pair of metals whose spheres gain most s electrons in r²SCAN. Beside an H, those must also match the metals that hold the electrons in our DFT code. If that leaves no O or no metal, the most changed one is added, which is that within 4 Å whose 1s level the defect moves most, up or down. In, Ga and Zn count as bonded to O within 2.65, 2.35 and 2.5 Å, and to H within 2.45, 2.2 and 2.25, and H to O within 1.3.", "film's_making": "The film is modelled by 8 cubic, periodic and stoichiometric cells of 168 atoms, with no surface and no hydrogen of their own. A learned potential cooled each from a melt, at 10 K/ps from 1,900 to 700 K, at no pressure. r²SCAN relaxed the cells to zero pressure, though a cube keeps a shear stress of about 1 GPa, and aged them: it put a vacancy (neutral, and +2) or a proton at each O, or a hydride beside each metal atom, relaxed, undid that and relaxed again, and kept any form that was over 0.04 eV lower with no O–O or metal–metal bond. A wider search can still find lower ones. A sputtered or ALD film isn't made so, and its structure may differ.", "known_errors": "Against PySCF's r²SCAN with all electrons in 11 small molecules, the gradients at In, Ga and Zn were on average 10 to 12% too small with the usual potentials, and 2 to 4% with semicore ones, which free the next s and p shells. With either they were about 4% too small at O, and 3% too large at H. In four cells of amorphous InGaZnO₄, semicore potentials raised In's by 10%, Ga's by 9% and Zn's by 4%. No value here is corrected for that. In five defects' cells with the usual potentials, a cutoff of 600 eV or four k-points moved an element's in r²SCAN by under 1% on average. No larger cell was tried, and no second code has repeated a film.", "lab_check": "Against seven measured couplings of Zn, Ga and O in crystalline oxides and hydroxides, r²SCAN's median miss was 20%, which misses our bar of 15%, LAK's 20% and HSE06's 18%. r²SCAN's were 20 to 26% too small at three Ga, 43% at the one Zn, and up to 17% too large at three O. With semicore potentials, which we tried afterwards, its median miss was 18%. We found none at In or H, or in a film.", "series": "Quadrupole couplings: added H atoms in amorphous InGaZnO₄", "cell": {"name": "cell 8, site 114", "atoms_with_no_defect": "In24 Ga24 Zn24 O96", "side_Å": 12.92, "film's_density_g/cm³": 5.84}, "charge": "−1", "hydrogen_is": "H on metal", "atoms_within_4_Å_of_the_defect_or_described_below,_by_their_numbers_in_this_cell,_xyz_in_Å": "H 168: 0.00 0.00 0.00; In 2: 1.78 -0.21 -0.53; Ga 46: -0.83 -0.46 1.61; O 162: -2.08 -1.29 0.47; O 86: 0.50 -1.71 2.00; O 117: -0.22 1.11 2.46; O 120: 2.44 0.61 1.26; O 114: -1.18 2.46 -0.83; O 163: 1.76 1.90 -1.25; O 167: 1.78 -2.44 -0.37; O 134: 1.34 -0.93 -2.59; Ga 28: -1.82 -2.41 -0.93; Ga 39: 0.53 3.08 -0.58; Ga 36: 1.59 0.98 2.79; Ga 30: 0.84 -3.32 0.98; Ga 35: 1.25 -2.71 -2.12; O 150: -2.09 -0.99 3.00; O 156: -0.93 -3.66 0.42; O 132: -0.56 -3.22 -2.15; O 138: 1.03 3.64 1.12; O 125: -2.55 -1.56 -2.59", "about_this_form": ["This form came from a search for H on metal, which usually isn't the lowest at this charge: in r²SCAN a hydroxyl beside a metal–metal bond is often lower.", "The film doesn't go back once this defect is undone, so its changes include a lasting rearrangement."], "nuclei": [{"nucleus": "²H of atom 168", "is": "an H on metal", "neighbours_(and_how_many_O_each_metal_has)": "In at 1.87 Å (5 O), Ga at 1.87 Å (4 O); nearest O at 2.49 and 2.68 Å", "C_Q_MHz": {"r²SCAN": 0.052, "LAK": 0.054, "HSE06": 0.054}, "η": {"r²SCAN": 0.23, "LAK": 0.22, "HSE06": 0.23}}, {"nucleus": "¹⁷O of atom 150", "is": "the most changed O within 4 Å", "neighbours_(and_how_many_O_each_metal_has)": "Zn at 1.93 Å (4 O), Ga at 1.95 Å (4 O), Zn at 2.11 Å (5 O), In at 2.22 Å (6 O)", "from_the_defect_Å": 3.79, "in_the_perfect_film": "Ga at 1.84 Å (4 O), Zn at 2.02 Å (4 O), In at 2.16 Å (6 O), Zn at 2.42 Å (5 O)", "moved_from_there_Å": 0.42, "in_the_perfect_film_in_r²SCAN": {"C_Q_MHz": 3.81, "η": 0.37}, "C_Q_MHz": {"r²SCAN": 1.82, "LAK": 1.63, "HSE06": 1.96}, "η": {"r²SCAN": 0.71, "LAK": 0.79, "HSE06": 0.66}}, {"nucleus": "¹¹⁵In of atom 2", "is": "the nearest metal to an H on metal", "neighbours": "O at 2.07, 2.23, 2.23, 2.23 and 2.25 Å; H at 1.87 Å; nearest metal Ga at 3.02 Å", "from_the_defect_Å": 1.87, "in_the_perfect_film": "O at 2.06, 2.17, 2.21, 2.21, 2.31 and 2.33 Å; nearest metal Ga at 2.95 Å", "moved_from_there_Å": 0.12, "in_the_perfect_film_in_r²SCAN": {"C_Q_MHz": -243, "η": 0.77}, "C_Q_MHz": {"r²SCAN": 175, "LAK": 172, "HSE06": 181}, "η": {"r²SCAN": 0.23, "LAK": 0.21, "HSE06": 0.23}}], "other_atoms_within_4_Å": {"columns": "the atom (and its neighbours), its distance from the defect in Å, C_Q in MHz in the perfect film in r²SCAN, the same here in r²SCAN, LAK and HSE06, and η here in r²SCAN", "rows": ["Ga 46 (4 O and 1 H, was 4 O) 1.87 -9.1 -13.9 -13.9 -14.5 0.51", "O 162 (InGa2) 2.49 6.22 4.62 4.36 4.70 0.88", "O 86 (Ga2Zn) 2.68 3.82 4.13 3.87 4.28 0.69", "O 117 (Ga2Zn) 2.71 4.85 5.09 4.82 5.25 0.52", "O 120 (In2Ga) 2.82 5.67 5.00 4.58 5.25 0.47", "O 114 (Ga2Zn) 2.85 4.55 4.51 4.24 4.60 0.49", "O 163 (InGa2) 2.88 6.25 5.89 5.44 6.14 0.28", "O 167 (InGa2) 3.04 -3.53 -3.41 -3.31 3.54 0.98", "O 134 (InGa2) 3.06 4.94 4.93 4.56 5.18 0.52", "Ga 28 (5 O) 3.16 -18.8 -20.8 -20.9 -21.8 0.25", "Ga 39 (4 O) 3.18 14.7 15.2 15.2 15.7 0.19", "Ga 36 (4 O) 3.36 14.3 13.5 13.6 14.0 0.38", "Ga 30 (5 O) 3.57 -19.4 -19.3 -19.4 -20.0 0.48", "Ga 35 (4 O) 3.66 -14.3 -14.0 -14.1 -14.6 0.19", "O 156 (In2Ga2) 3.80 1.74 2.70 2.53 2.87 0.32", "O 132 (InGa2Zn) 3.91 -1.98 -2.19 -2.11 -2.26 0.54", "O 138 (InGa2Zn) 3.94 3.24 3.08 2.91 3.11 0.36", "O 125 (InGa2Zn) 3.96 -1.97 -2.39 -2.20 -2.53 0.35"]}, "run_times": ["r²SCAN ground state, with core levels and field gradients, in VASP, 2 runs (168 to 169 atoms): 492 to 675 s each on 16 vCPUs (AMD EPYC).", "LAK ground state, with core levels and field gradients, in VASP (169 atoms): 590 s on 16 vCPUs (Intel Xeon).", "HSE06 ground state, with core levels and field gradients, in VASP (169 atoms): 2,254 s on 16 vCPUs (Intel Xeon)."]}